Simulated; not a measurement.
{"material": "amorphous SiO₂/largely crystalline HfO₂ with an oxide layer of Ac", "family": "dipole layers between amorphous silica and largely crystalline hafnia", "design": {"dopant": "Ac", "codopant": null, "share": 50}, "added_cations_1e14_per_cm2": {"Ac": 7.26}, "method": "Learned potentials made this structure. NEP89 quenched the two films, and PET-MAD relaxed them, and then, with every mass set to 25 u, melted the middle of the stack at 5000 K, held it at 3200 K for 4.5 ps, cooled it to 1400 K in 9 ps and then to 100 K, and relaxed it. r²SCAN at 500 eV (PAW, Γ point, dipole correction) then relaxed it for up to 12 steps, towards 0.12 eV/Å. Atoms tagged 0 stayed where the potentials put them, and those tagged 2 moved as one body. The undoped stacks' and crystalline oxides' values were calculated beforehand in the DFT code, with the same PAW files. A threshold shift is the vacuum step of a blank, which is the same stack with a layer of HfO₂, less this stack's.", "check_against_measurements": "This method missed its check: for six elements, differences between mean shifts were 0.32 V off, where 0.25 was allowed and predicting no change gives 0.44. That supports a large change's direction, and not its size. The other quantities are unchecked. No measured shift was compared for Ac.", "limits": "There is no silicon channel, gate metal or fixed charge, and the layer was put at the interface by hand. The potentials have no explicit long-range electrostatics. PET-MAD's energies favour large dipoles more than r²SCAN's do, so it probably exaggerates differences between layers. The slab's free faces can set its gap. The melt's height is fixed by an assumed volume for each oxide, which the added thickness mostly repeats.", "note": "This is one small glass. Its step scatters from glass to glass by 0.6 to 1.2 V, depending on the layer, so only the mean of many is a prediction. A state's shares are as the DFT code divides it among the atoms, and another division would give other shares.", "zero_of_the_shifts": "The blank only adds HfO₂ to HfO₂, which should shift nothing, yet its vacuum step lies 0.26 ± 0.05 V from that of the stack with no layer, for an unknown cause. So the zero of these shifts is unsure by about that much, and those from the blank were mostly more negative than the measured ones.", "threshold_shift_of_all_cells_V": {"mean": -0.705, "standard_error": 0.076, "cells": 128, "mean_from_the_stack_with_no_layer": -0.44}, "r2SCAN": {"vacuum_step_hafnia_less_silica_eV": -1.889, "slab_gap_eV": 3.891, "highest_filled_state_shares": {"O": 0.94, "Si": 0.01, "Hf": 0.01, "Ac": 0.05}, "lowest_empty_state_shares": {"O": 0.4, "Si": 0.0, "Hf": 0.6, "Ac": 0.0}, "threshold_shift_V": 0.263, "largest_force_left_eV_per_angstrom": 0.08, "dopants": {"Ac": {"effective_coordination_number": 5.61, "oxygen_bond_angstrom": 2.522, "share_of_its_oxygens_on_Si": 0.56, "share_of_its_oxygens_on_Hf": 0.44}}, "Si_O_Si_bridges": 41, "oxygens_on_one_Si": 14, "O_O_bonds": 0}, "structure_from_the_learned_potentials": {"cell_angstrom": [10.5, 10.5, 30.0], "elements": "O Si O O O O O O O O O O O Si Si Si O O Si Si O O O O Si Si O Si Si O Si O Si O O O O Si O Si Si O O O Si O O O O O Si O O O O O O O Si O Si O Si O O Si Si Si Si O O O O Hf O O O Hf O O O Hf O O Hf O O Hf Hf O O Hf O O O O Hf O O O O Hf Hf O Hf O Hf Hf O Hf O O O Hf O O Hf O O Hf O O O Hf Hf O Hf O O O O Hf Hf O O Hf O O O O O Hf O O Ac O Ac O O O Ac O O Ac Ac O Ac Ac O O Ac O O O", "tags": "10011000111011110011001000001110011011000111110101101001111000011100110012112122211122112221111112212122222121121222112122112111221221122111222111111111111111111111", "positions_angstrom": [[6.102, 9.387, 19.666], [8.002, 7.991, 6.075], [7.133, 3.147, 7.446], [7.854, 6.525, 9.535], [2.557, 5.651, 11.086], [8.863, 3.274, 5.538], [6.727, 7.056, 5.688], [1.797, 2.548, 8.525], [9.124, 7.396, 12.416], [6.355, 10.316, 14.408], [3.093, 8.755, 12.556], [3.029, 1.208, 6.611], [0.045, 9.63, 12.042], [7.421, 0.49, 13.359], [10.114, 3.097, 11.717], [3.525, 10.215, 11.92], [7.755, 9.486, 5.413], [6.931, 1.698, 5.189], [5.729, 5.034, 16.555], [5.83, 9.047, 15.291], [6.109, 5.636, 7.821], [7.339, 0.576, 7.55], [0.185, 3.474, 10.262], [2.779, 5.827, 8.427], [5.842, 5.8, 6.234], [6.678, 1.872, 8.316], [9.803, 2.257, 7.994], [6.895, 0.259, 5.991], [4.51, 8.936, 9.51], [0.826, 4.679, 20.692], [3.689, 7.746, 13.691], [10.271, 7.116, 8.206], [10.006, 3.238, 6.675], [8.423, 1.362, 14.244], [6.353, 3.983, 12.038], [5.298, 10.439, 5.993], [4.266, 8.77, 14.834], [7.002, 2.644, 11.441], [10.113, 4.796, 7.121], [2.876, 5.554, 6.827], [8.895, 7.682, 8.865], [6.858, 2.184, 9.886], [8.607, 2.63, 11.633], [4.688, 9.918, 10.804], [9.116, 8.854, 11.731], [0.482, 1.801, 12.336], [8.03, 8.326, 7.66], [5.043, 5.856, 10.08], [1.516, 6.285, 6.242], [7.972, 9.804, 12.366], [0.711, 0.452, 11.383], [4.183, 9.732, 8.159], [6.465, 1.448, 12.425], [0.881, 2.665, 6.026], [4.234, 6.1, 6.103], [9.152, 8.696, 10.102], [4.804, 6.726, 13.191], [3.345, 7.869, 9.864], [3.427, 6.229, 9.877], [3.01, 3.944, 6.634], [10.464, 6.344, 6.782], [6.355, 4.455, 5.419], [4.367, 0.51, 7.196], [10.251, 4.312, 12.745], [0.071, 0.879, 9.961], [6.243, 6.512, 9.17], [2.219, 2.569, 6.945], [7.271, 3.165, 5.833], [0.364, 2.269, 9.18], [5.861, 8.097, 9.197], [9.401, 7.14, 5.776], [5.075, 1.674, 8.099], [0.656, 9.044, 17.432], [9.364, 9.956, 24.383], [7.704, 1.304, 21.038], [4.053, 9.905, 21.099], [5.864, 8.493, 22.99], [9.427, 5.778, 20.622], [2.364, 0.716, 22.803], [2.365, 3.241, 22.991], [7.615, 0.75, 24.759], [9.987, 0.167, 17.404], [2.179, 4.039, 14.707], [9.636, 6.781, 18.811], [7.613, 7.374, 23.279], [4.112, 6.001, 24.751], [8.234, 10.257, 16.791], [4.557, 3.158, 19.314], [2.365, 9.958, 24.384], [4.115, 8.808, 24.811], [9.362, 0.71, 22.8], [5.839, 0.574, 20.666], [9.164, 4.219, 19.419], [8.673, 3.088, 16.68], [2.478, 2.288, 19.167], [7.618, 6.682, 20.969], [9.106, 4.865, 17.363], [4.114, 0.75, 24.754], [2.364, 8.491, 22.992], [7.176, 5.611, 17.165], [5.865, 5.967, 22.798], [2.318, 6.034, 20.73], [4.114, 2.126, 23.284], [9.364, 3.236, 22.995], [5.864, 4.71, 24.38], [7.611, 3.56, 24.809], [4.113, 7.377, 23.281], [0.605, 3.176, 19.363], [7.613, 8.808, 24.806], [4.204, 8.559, 19.603], [4.21, 1.964, 21.106], [0.616, 3.557, 24.809], [0.709, 4.181, 17.661], [5.865, 9.959, 24.383], [9.366, 8.487, 22.991], [0.612, 5.998, 24.759], [9.557, 0.547, 20.673], [4.082, 7.17, 21.197], [9.368, 5.96, 22.798], [2.516, 0.679, 20.564], [2.358, 5.965, 22.801], [4.115, 3.56, 24.809], [3.674, 4.869, 19.981], [0.486, 8.345, 19.302], [0.614, 7.371, 23.285], [2.336, 7.366, 19.163], [5.745, 5.877, 20.618], [2.336, 7.074, 14.308], [0.615, 8.807, 24.811], [7.614, 6.001, 24.751], [5.612, 1.476, 18.877], [2.364, 4.709, 24.382], [7.613, 2.123, 23.285], [0.479, 7.175, 21.106], [6.122, 4.05, 20.175], [0.615, 2.122, 23.283], [5.864, 3.242, 22.989], [0.894, 9.886, 20.573], [5.438, 7.002, 18.996], [0.626, 1.882, 21.138], [5.867, 0.716, 22.802], [9.364, 4.708, 24.383], [0.612, 0.748, 24.755], [9.934, 1.534, 18.904], [0.914, 6.38, 12.507], [4.513, 6.053, 16.356], [2.162, 5.714, 16.361], [6.81, 7.795, 15.199], [9.215, 9.535, 19.313], [5.204, 3.798, 17.495], [6.99, 5.993, 13.432], [3.053, 10.061, 18.787], [5.539, 9.597, 16.797], [7.373, 8.165, 17.955], [10.362, 2.918, 14.913], [6.099, 4.351, 15.082], [4.164, 3.036, 13.786], [2.994, 0.023, 16.402], [10.004, 5.443, 15.689], [0.762, 1.051, 16.158], [6.639, 1.652, 16.58], [4.336, 1.744, 15.708], [2.235, 0.173, 11.042], [3.728, 0.823, 13.034]]}, "structure_after_r2SCAN": {"cell_angstrom": [10.5, 10.5, 30.0], "elements": "O Si O O O O O O O O O O O Si Si Si O O Si Si O O O O Si Si O Si Si O Si O Si O O O O Si O Si Si O O O Si O O O O O Si O O O O O O O Si O Si O Si O O Si Si Si Si O O O O Hf O O O Hf O O O Hf O O Hf O O Hf Hf O O Hf O O O O Hf O O O O Hf Hf O Hf O Hf Hf O Hf O O O Hf O O Hf O O Hf O O O Hf Hf O Hf O O O O Hf Hf O O Hf O O O O O Hf O O Ac O Ac O O O Ac O O Ac Ac O Ac Ac O O Ac O O O", "tags": "10011000111011110011001000001110011011000111110101101001111000011100110012112122211122112221111112212122222121121222112122112111221221122111222111111111111111111111", "positions_angstrom": [[7.165, 8.971, 19.668], [8.002, 7.991, 6.075], [7.133, 3.147, 7.446], [7.852, 6.531, 9.544], [2.563, 5.694, 11.098], [8.863, 3.274, 5.538], [6.727, 7.056, 5.688], [1.797, 2.548, 8.525], [9.547, 7.247, 12.358], [6.947, 10.047, 14.524], [3.547, 8.596, 12.651], [3.029, 1.208, 6.611], [0.321, 9.542, 11.973], [7.833, 0.286, 13.355], [10.225, 2.963, 11.753], [3.814, 10.093, 12.028], [7.755, 9.486, 5.413], [6.931, 1.698, 5.189], [6.692, 4.683, 16.553], [6.535, 8.682, 15.337], [6.109, 5.636, 7.821], [7.339, 0.576, 7.55], [0.232, 3.419, 10.294], [2.779, 5.827, 8.427], [5.842, 5.8, 6.234], [6.678, 1.872, 8.316], [9.803, 2.257, 7.994], [6.895, 0.259, 5.991], [4.561, 8.936, 9.503], [1.906, 4.281, 20.649], [4.272, 7.554, 13.68], [10.271, 7.116, 8.206], [10.006, 3.238, 6.675], [8.88, 1.186, 14.156], [6.588, 3.74, 12.026], [5.298, 10.439, 5.993], [4.964, 8.468, 14.87], [7.203, 2.392, 11.435], [10.113, 4.796, 7.121], [2.876, 5.554, 6.827], [8.895, 7.682, 8.865], [6.896, 2.035, 9.889], [8.802, 2.314, 11.508], [4.884, 9.878, 10.798], [9.44, 8.709, 11.692], [0.714, 1.722, 12.287], [8.03, 8.326, 7.66], [5.031, 5.852, 10.063], [1.516, 6.285, 6.242], [8.269, 9.603, 12.339], [0.971, 0.375, 11.341], [4.183, 9.732, 8.159], [6.754, 1.208, 12.493], [0.881, 2.665, 6.026], [4.234, 6.1, 6.103], [9.256, 8.667, 10.079], [5.381, 6.588, 13.082], [3.375, 7.895, 9.852], [3.42, 6.254, 9.882], [3.01, 3.944, 6.634], [10.464, 6.344, 6.782], [6.355, 4.455, 5.419], [4.367, 0.51, 7.196], [10.249, 4.114, 12.859], [0.324, 0.793, 9.916], [6.237, 6.504, 9.174], [2.219, 2.569, 6.945], [7.271, 3.165, 5.833], [0.384, 2.238, 9.185], [5.877, 8.081, 9.12], [9.401, 7.14, 5.776], [5.075, 1.674, 8.099], [1.65, 8.69, 17.416], [10.448, 9.477, 24.386], [8.771, 0.885, 21.081], [5.116, 9.486, 21.077], [6.948, 8.013, 22.993], [10.507, 5.384, 20.606], [3.448, 0.236, 22.806], [3.449, 2.761, 22.994], [8.699, 0.27, 24.762], [10.918, -0.218, 17.386], [2.802, 3.865, 14.572], [10.705, 6.394, 18.816], [8.697, 6.894, 23.283], [5.196, 5.521, 24.754], [9.176, 9.888, 16.75], [5.624, 2.756, 19.319], [3.449, 9.478, 24.388], [5.199, 8.329, 24.814], [10.446, 0.23, 22.803], [6.909, 0.156, 20.652], [10.194, 3.822, 19.45], [9.626, 2.734, 16.7], [3.526, 1.892, 19.177], [8.691, 6.254, 21.016], [10.066, 4.488, 17.388], [5.198, 0.271, 24.758], [3.448, 8.011, 22.995], [8.152, 5.276, 17.146], [6.949, 5.487, 22.801], [3.395, 5.635, 20.716], [5.198, 1.646, 23.287], [10.448, 2.756, 22.998], [6.948, 4.23, 24.383], [8.695, 3.08, 24.813], [5.197, 6.897, 23.284], [1.645, 2.772, 19.336], [8.697, 8.328, 24.809], [5.268, 8.169, 19.56], [5.27, 1.526, 21.127], [1.7, 3.078, 24.813], [1.681, 3.76, 17.644], [6.949, 9.479, 24.386], [10.45, 8.008, 22.995], [1.696, 5.519, 24.763], [10.62, 0.129, 20.658], [5.148, 6.78, 21.195], [10.452, 5.48, 22.802], [3.569, 0.257, 20.548], [3.442, 5.485, 22.804], [5.199, 3.08, 24.812], [4.761, 4.448, 20.053], [1.548, 7.976, 19.285], [1.698, 6.891, 23.288], [3.375, 6.922, 19.122], [6.81, 5.461, 20.614], [2.999, 6.866, 14.418], [1.699, 8.327, 24.814], [8.698, 5.522, 24.754], [6.661, 1.072, 18.902], [3.448, 4.229, 24.386], [8.697, 1.643, 23.288], [1.564, 6.773, 21.118], [7.186, 3.627, 20.219], [1.699, 1.642, 23.287], [6.948, 2.763, 22.992], [1.919, 9.465, 20.628], [6.497, 6.581, 19.007], [1.685, 1.463, 21.148], [6.951, 0.237, 22.806], [10.448, 4.228, 24.386], [1.696, 0.268, 24.758], [10.975, 1.132, 18.91], [1.243, 6.105, 12.93], [5.408, 5.63, 16.396], [3.006, 5.456, 16.411], [7.557, 7.48, 15.145], [10.253, 9.132, 19.306], [6.281, 3.453, 17.563], [7.56, 5.747, 13.308], [3.981, 9.621, 18.838], [6.339, 9.133, 16.89], [8.362, 7.784, 17.856], [11.202, 2.588, 14.847], [7.016, 4.016, 15.079], [4.874, 2.816, 13.846], [3.857, -0.227, 16.397], [10.922, 5.185, 15.744], [1.58, 0.686, 16.093], [7.542, 1.344, 16.494], [5.172, 1.542, 15.82], [2.517, 0.099, 11.177], [4.044, 0.631, 13.21]]}, "run_times": ["melt and quench of 2 cells with the learned potential PET-MAD, 64 runs (164 atoms): 2,915 to 5,634 s each on 4 vCPUs (AMD EPYC, Intel Xeon).", "r²SCAN relaxation, 128 runs (164 atoms): 361 to 2,056 s each on 16 vCPUs (AMD EPYC, Intel Xeon).", "HSE06 single point, 4 runs (164 atoms): 862 to 1,192 s each on 16 vCPUs (AMD EPYC)."]}